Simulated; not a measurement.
{"formula": "MnAl2Se2S2", "space_group": "C2", "property": "effective masses", "method": {"name": "r²SCAN without spin–orbit coupling or phonons, as the bare bands' conductivity masses, averaged over each edge's carriers at 300 K", "program": "The DFT code and BoltzTraP2 26.3.1", "known_error": "We have no test on magnets or on bands as narrow as its holes', whose masses depend strongly on the functional, and whose real carriers often hop as small polarons."}, "notes": ["A carrier's mass is the harmonic mean over directions.", "The distance to the next band is the least at one k-point, among the states within 0.1 eV of the edge.", "The masses are averaged over magnetic domains.", "The moments are held in their order, which a real crystal may have lost at 300 K. Another order, even of nearly the same energy, can halve or double a heavy mass.", "The remaining notes are on the crystal's structure and ground state.", "r²SCAN can choose the wrong magnetic order, or give one to a crystal that really has none."], "caution": "The crystal's structure or ground state is in some doubt; see the notes after the results.", "values": {"electron_mass_mₑ": 2.3, "electron_masses_by_direction_mₑ": {"at 16° from c": 1.6, "along b": 2.2, "at 16° from the normal to the bc plane": 4.5}, "electron_density_of_states_mass_mₑ": 2.2, "effective_density_of_conduction_states_at_300_K_per_cm3": 8e+19, "distance_to_the_next_conduction_band_of_its_spin_eV": 0.02, "hole_mass_mₑ": 3.5, "hole_masses_by_direction_mₑ": {"at 19° from c": 2.7, "along b": 3.5, "at 19° from the normal to the bc plane": 5.2}, "hole_density_of_states_mass_mₑ": 4.1, "effective_density_of_valence_states_at_300_K_per_cm3": 2.1e+20, "distance_to_the_next_valence_band_of_its_spin_eV": 0.13}, "structure": {"cell": {"a": 7.838, "b": 10.487, "c": 5.538, "beta": 133.85}, "sites": [["Mn", "2a", 0, 0, 0], ["Al", "2a", 0, 0.5057, 0], ["Al", "2b", 0, 0.2635, 0.5], ["Se", "4c", 0.2343, 0.6416, 0.4818], ["S", "4c", 0.2249, 0.3796, 0.9786]], "relaxed_in": "r²SCAN", "starting_structure": "a calculated one from the Open Quantum Materials Database"}, "ground_state": {"method": "r²SCAN", "program": "dft", "energy_above_hull_meV_per_atom": 5, "magnetic_order": "antiferromagnetic"}, "notes_on_the_results": {"notes": ["The magnetic cell is twice as large as the crystal's primitive cell. That folds the bands, so the next band can be the same one, brought from another wavevector.", "The remaining notes are on the crystal's structure and ground state.", "Without a U, the gap in r²SCAN of a compound with moments on an open d shell can be several times too narrow."]}, "run_times": {"this_property": ["r²SCAN single point with band energies, 5 runs (14 atoms, 128 k-points, spin-polarised): from 34 s (bands at 98 k-points) to 70 s (bands at 296 k-points) on 16 vCPUs (AMD EPYC), summing to 5.1 min.", "BoltzTraP2, band interpolation and Boltzmann transport (14 atoms, 14 bands, 565 irreducible k-points): 13 s on 4 vCPUs (AMD EPYC).", "Together these used 82 vCPU-minutes."]}}